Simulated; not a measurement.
{"formula": "Zr4Nb2Ga3N3", "space_group": "C2/c", "property": "Bader charges", "method": {"name": "r²SCAN, with Bader's analysis of the density", "program": "our DFT code", "known_error": "In our tests on over 100 crystals, our DFT code's and VASP's mean charges of an element differed by 0.01 e in the median, and by about 0.3 e at most, in perchlorates, where our DFT code's match a calculation with all the electrons."}, "notes": ["A Bader charge is not an oxidation state: in a salt it's usually smaller, and in an alloy it also counts how the atoms share the space.", "Our own script averages the atoms' charges, and gives any maximum of the density on a bond between two like atoms of a non-metal or metalloid to those atoms.", "Electrons between the atoms, as in an electride, count as an atom's unless the density has a maximum there."], "structure": {"cell": {"a": 9.63, "b": 5.576, "c": 14.074, "beta": 103.16}, "sites": [["Zr", "8f", 0.1151, 0.0836, 0.0951], ["Zr", "8f", 0.2187, 0.0826, 0.4049], ["Nb", "8f", 0.0544, 0.4184, 0.9173], ["Ga", "4e", 0, 0.8734, 0.25], ["Ga", "8f", 0.1442, 0.4376, 0.2504], ["N", "4c", 0.25, 0.25, 0], ["N", "8f", 0.0859, 0.2424, 0.4999]], "relaxed_in": "r²SCAN", "starting_structure": "a calculated one from the Open Quantum Materials Database"}, "values": {"mean_charges_e": {"Zr": 1.61, "Nb": 1.07, "Ga": -0.98, "N": -1.88}, "mean_basin_volumes_Å3": {"Zr": 13.8, "Nb": 14.9, "Ga": 21.5, "N": 11.5}}, "ground_state": {"method": "r²SCAN", "program": "our DFT code", "energy_above_hull_meV_per_atom": 124, "magnetic_order": "none"}, "run_times": {"this_property": ["Our DFT code, r²SCAN single point with Bader charges (24 atoms, 243 k-points): 22 s on 16 vCPUs (AMD EPYC)."]}}